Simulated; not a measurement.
{"formula": "Sr2In2Sn", "space_group": "C2/m", "property": "orbital make-up of the electronic states", "method": {"name": "r²SCAN, with Löwdin's projections of the states", "program": "our DFT code", "known_error": "In our tests on 61 crystals, our DFT code and VASP agreed within 0.05 eV on a centre and 1 point on a share nine times in ten, but another choice of orbitals often changes a share by 10 to 60% of itself, and typically moves a centre by 0.1 eV, or by 0.3 for an early metal's d and 0.7 for a metal's p."}, "notes": ["Our DFT code projects the states on free atoms' orbitals, made orthogonal by Löwdin's method, and our own script averages over energy, so counts and shares are approximate.", "A shell's centre is the mean energy of the middle 80% of its filled states, over all its element's atoms, and its marks are the means around their 10% and 90% points. Its count includes its share of the bonds, so a formally empty shell has one too.", "Energies are from the Fermi level, and states are counted down to −17 eV. A shell may have gaps between its marks, so its centre is a mean and needn't be a level. Weight in a distant band can pull a mark far out, and the centre too.", "Densities of states are of both spins, and are converged to about 5%, except beside narrow peaks and in dips. Those at the Fermi level are averaged over about 0.1 eV, so beside a steep edge they take in its tail.", "The rest of the states lies in shells that aren't named, such as most elements' outer s, or in no orbital, as between the atoms. Most metals' empty p shells aren't projected on, so their neighbours' counts and shares take in part of that weight.", "The empty d shell of Sr is projected on for the shares, and not for the counts.", "The d shell of Sr is wide enough to take in part of the neighbours' states, so its weight at the Fermi level can be too high.", "These states are calculated without spin–orbit coupling, which would split In 5p and Sn 5p."], "structure": {"cell": {"a": 12.7, "b": 4.708, "c": 12.495, "beta": 115.97}, "sites": [["Sr", "4i", 0.0987, 0, 0.3953], ["Sr", "4i", 0.2889, 0, 0.8371], ["In", "4i", 0.0737, 0, 0.9432], ["In", "4i", 0.3767, 0, 0.3935], ["Sn", "4i", 0.4389, 0, 0.1918]], "relaxed_in": "r²SCAN", "starting_structure": "a calculated one from the Alexandria database"}, "values": {"filled_shells": {"In 5s": {"electrons_per_atom": 1.4, "centre_eV": -5.41, "lower_mark_eV": -8.1, "upper_mark_eV": -2.2}, "In 5p": {"electrons_per_atom": 2.6, "centre_eV": -1.9, "lower_mark_eV": -6.0, "upper_mark_eV": -0.4}, "Sn 5s": {"electrons_per_atom": 1.4, "centre_eV": -7.54, "lower_mark_eV": -8.7, "upper_mark_eV": -4.0}, "Sn 5p": {"electrons_per_atom": 3.3, "centre_eV": -2.24, "lower_mark_eV": -5.6, "upper_mark_eV": -0.7}}, "states_at_the_fermi_level_per_eV_per_atom": 0.28, "mean_states_per_eV_per_atom_in_ranges_from_the_fermi_level": {"−1.5 to 0 eV": 0.55, "−0.3 to 0 eV": 0.37, "0 to 0.3 eV": 0.27, "0 to 1.5 eV": 0.5}, "shares_at_the_fermi_level_percent": {"In 5p": 44, "Sr 4d": 37, "Sn 5p": 11, "In 5s": 3, "Sn 5s": 1, "the rest": 4}, "states_at_the_fermi_level_per_eV_per_atom_of_its_element": {"Sr 4d": 0.26, "In 5s": 0.022, "In 5p": 0.31, "Sn 5s": 0.009, "Sn 5p": 0.15}}, "ground_state": {"method": "r²SCAN", "program": "our DFT code", "energy_above_hull_meV_per_atom": 98, "magnetic_order": "none"}, "notes_on_the_results": {"notes": ["Within 1.5 eV of the Fermi level the density of states, per eV and atom and averaged over about 0.1 eV, is highest (0.80) at the upper end of that range. Within 1.5 eV of the Fermi level it is lowest (0.26) at +0.15 eV."]}, "run_times": {"this_property": ["Our DFT code, r²SCAN single point with density of states, 2 runs (10 atoms, 8×8×8 k-mesh, 15×15×15 k-mesh for the density of states): 1.8 to 9.5 min each on 16 vCPUs.", "Of these, the runs added for the analysis of the shells (methods run: r²SCAN) used 2.5 vCPU-hours.", "Of these, the runs added for the analysis of the Fermi level (methods run: r²SCAN) used 29 vCPU-minutes.", "A calculation may also rest on runs that weren't added for it."]}}